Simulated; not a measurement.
{"formula": "HgZnSe2", "space_group": "I-42d", "property": "Seebeck coefficient against doping and temperature", "of": {"carriers": "electrons"}, "method": {"name": "Boltzmann equation at a constant relaxation time, on r²SCAN's bands with spin–orbit coupling and without rVV10", "program": "The DFT code and BoltzTraP2 26.3.1", "known_error": "In our tests on 18 doped crystals with gaps under 1 eV in r²SCAN, it missed 76 measured coefficients by 24 μV/K in the median, and nine in ten by under 100."}, "notes": ["BoltzTraP2 interpolated the bands from 127 k-points that symmetry leaves distinct, and misses further points near the edges by about 1 meV.", "The undoped values hang on the gap, and the coefficient above all on the assumption that electrons and holes have the same relaxation time. At 300 K they hold only for a perfect crystal, since a real one's defects can outnumber so few carriers.", "Each mass is that of one parabolic band with as many electrons and the same conductivity or Seebeck coefficient. Those are of the electrons alone, and count the undoped crystal's own among them.", "The values without an axis are for grains of all orientations side by side.", "While one sign of carrier conducts, the coefficient depends on how the relaxation time changes with energy, and not on its length. The second set of values has scattering in proportion to the density of states, which in doped crystals missed measurements by more, nearly always falling short, and sometimes had the wrong sign.", "The highest power factor is sought among the dopings of 10¹⁷ to 10²¹ per cm³ that give the coefficient the carriers' own sign, and leave the Fermi level within 0.5 eV of the gap.", "Doping only moves the Fermi level in the static crystal's bands, which is crude at 10²¹ per cm³. Phonon drag and polarons are left out, and whether the crystal can be so doped or so heated isn't calculated."], "caution": "Some of these results are doubtful; see the notes after them.", "structure": {"cell": {"a": 5.914, "c": 11.631}, "sites": [["Hg", "4a", 0, 0, 0], ["Zn", "4b", 0, 0, 0.5], ["Se", "8d", 0.2815, 0.25, 0.125]], "relaxed_in": "r²SCAN+rVV10", "starting_structure": "a calculated one from the Alexandria database"}, "values": {"net_doping_per_cm3": [1e+18, 1e+19, 1e+20, 1e+21], "seebeck_coefficient_microvolt_per_K": {"300 K": [-137, -46, null, null], "600 K": [-222, -90, null, null], "900 K": [-197, -131, null, null]}, "seebeck_coefficient_with_scattering_by_density_of_states_microvolt_per_K": {"300 K": [-82, -10, null, null], "600 K": [-152, -28, null, null], "900 K": [-160, -54, null, null]}, "seebeck_coefficient_by_axis_microvolt_per_K": {"a": {"300 K": [-138, -46, null, null], "600 K": [-222, -91, null, null], "900 K": [-199, -131, null, null]}, "c": {"300 K": [-136, -45, null, null], "600 K": [-220, -89, null, null], "900 K": [-193, -129, null, null]}}, "conductivity_over_relaxation_time_1e18_per_ohm_m_s": {"300 K": [0.43, 2.9, null, null], "600 K": [0.38, 2.7, null, null], "900 K": [0.59, 2.5, null, null]}, "conductivity_over_relaxation_time_by_axis_1e18_per_ohm_m_s": {"a": {"300 K": [0.43, 2.9, null, null], "600 K": [0.38, 2.8, null, null], "900 K": [0.59, 2.6, null, null]}, "c": {"300 K": [0.43, 2.8, null, null], "600 K": [0.38, 2.7, null, null], "900 K": [0.58, 2.5, null, null]}}, "undoped_seebeck_coefficient_microvolt_per_K": {"300 K": -558, "600 K": -271, "900 K": -179}, "undoped_seebeck_coefficient_with_scattering_by_density_of_states_microvolt_per_K": {"300 K": -629, "600 K": -294, "900 K": -187}, "undoped_seebeck_coefficient_by_axis_microvolt_per_K": {"a": {"300 K": -563, "600 K": -273, "900 K": -181}, "c": {"300 K": -548, "600 K": -266, "900 K": -173}}, "undoped_conductivity_over_relaxation_time_1e18_per_ohm_m_s": {"300 K": 0.00055, "600 K": 0.072, "900 K": 0.44}, "undoped_conductivity_over_relaxation_time_by_axis_1e18_per_ohm_m_s": {"a": {"300 K": 0.00055, "600 K": 0.072, "900 K": 0.44}, "c": {"300 K": 0.00056, "600 K": 0.072, "900 K": 0.44}}, "undoped_carriers_of_each_sign_per_cm3": {"300 K": 1000000000000000.0, "600 K": 1.7e+17, "900 K": 1.3e+18}, "fermi_level_above_the_conduction_band_bottom_eV": {"300 K": [0.06, 0.24, null, null], "600 K": [0.02, 0.22, null, null], "900 K": [0.0, 0.19, null, null]}, "conductivity_mass_in_electron_masses": {"300 K": [0.065, 0.097, null, null], "600 K": [0.076, 0.1, null, null], "900 K": [0.092, 0.11, null, null]}, "seebeck_mass_in_electron_masses": {"300 K": [0.054, 0.071, null, null], "600 K": [0.06, 0.074, null, null], "900 K": [0.068, 0.079, null, null]}, "highest_power_factor_over_relaxation_time_1e10_W_per_m_K2_s": {"300 K": 0.82, "600 K": 2.3, "900 K": 4.4}, "doping_at_that_power_factor_per_cm3": {"300 K": 1e+18, "600 K": 4e+18, "900 K": 2e+19}, "seebeck_coefficient_at_that_power_factor_microvolt_per_K": {"300 K": -133, "600 K": -128, "900 K": -111}, "gap_of_these_bands_eV": 0.39}, "ground_state": {"method": "r²SCAN+rVV10", "program": "dft", "energy_above_hull_meV_per_atom": 17, "magnetic_order": "none"}, "notes_on_the_results": {"notes": ["The undoped crystal's own electrons and holes change the coefficient by 10 μV/K or more up to 10¹⁸ per cm³ at 900 K, and the second set's often at heavier doping and lower temperature too. Those values hang on the gap, and on giving electrons and holes the same relaxation time. r²SCAN usually makes a gap too narrow. HSE06 gives these bands a gap of 0.92 eV.", "The bands have a gap of 0.39 eV, against a gap of 0.48 eV without spin–orbit coupling.", "Within 0.3 eV of their bottom, the conduction bands have minima at Γ (one valley).", "A null Seebeck coefficient at one doping is where the Fermi level would lie over 0.5 eV beyond the gap, which wasn't calculated.", "The remaining notes are on the crystal's structure and ground state.", "Only estimates put some other structures of this formula higher, so one may still be lower. They rest partly on a stored DFT result in the DFT code's r²SCAN, shifted by a fit to the scale of the DFT code's r²SCAN+rVV10, and partly on a structure that a learned potential relaxed, and DFT didn't.", "In r²SCAN+rVV10, a gap as narrow as this crystal's is often half the real one, or less."]}, "run_times": {"this_property": ["r²SCAN single point, 2 runs (8 atoms): 8 s (75 k-points) and 15 s (200 k-points) on 4 vCPUs (AMD EPYC).", "r²SCAN single point with band energies, 2 runs (8 atoms, 147 k-points): 8 s (bands at 3 k-points) and 23 s (bands at 70 k-points) on 4 vCPUs (AMD EPYC).", "r²SCAN+SOC single point with band energies, 4 runs (8 atoms, 5×5×5 k-mesh): from 15 s (bands at 16 k-points) to 37 s (bands at 27 k-points) on 16 vCPUs, summing to 1.7 min.", "BoltzTraP2, band interpolation and Boltzmann transport (8 atoms, 10 bands, 127 irreducible k-points): 8 s on 4 vCPUs (AMD EPYC).", "BoltzTraP2, band interpolation and search for valleys (8 atoms, 10 bands, 127 irreducible k-points): 8 s on 4 vCPUs (AMD EPYC).", "Together these used 32 vCPU-minutes."]}}